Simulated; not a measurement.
{"formula": "Ba6Sr3In", "space_group": "P2_1/m", "property": "orbital make-up of the electronic states", "method": {"name": "r²SCAN, with Löwdin's projections of the states", "program": "our DFT code", "known_error": "In our tests on 61 crystals, our DFT code and VASP agreed within 0.05 eV on a centre and 1 point on a share nine times in ten, but another choice of orbitals often changes a share by 10 to 60% of itself, and typically moves a centre by 0.1 eV, or by 0.3 for an early metal's d and 0.7 for a metal's p."}, "notes": ["Our DFT code projects the states on free atoms' orbitals, made orthogonal by Löwdin's method, and our own script averages over energy, so counts and shares are approximate.", "A shell's centre is the mean energy of the middle 80% of its filled states, over all its element's atoms, and its marks are the means around their 10% and 90% points. Its count includes its share of the bonds, so a formally empty shell has one too.", "Energies are from the Fermi level, and states are counted down to −17 eV. A shell may have gaps between its marks, so its centre is a mean and needn't be a level. Weight in a distant band can pull a mark far out, and the centre too.", "Densities of states are of both spins, and are converged to about 5%, except beside narrow peaks and in dips. Those at the Fermi level are averaged over about 0.1 eV, so beside a steep edge they take in its tail.", "The rest of the states lies in shells that aren't named, such as most elements' outer s, or in no orbital, as between the atoms. Most metals' empty p shells aren't projected on, so their neighbours' counts and shares take in part of that weight.", "The empty d shells of Ba and Sr are projected on for the shares, and not for the counts.", "The d shells of Ba and Sr are wide enough to take in part of the neighbours' states, so their weight at the Fermi level can be too high.", "These states are calculated without spin–orbit coupling, which would split Ba 5p and In 5p."], "caution": "The crystal's structure or ground state is in some doubt; see the notes after the results.", "values": {"filled_shells": {"Ba 5p": {"electrons_per_atom": 6.0, "centre_eV": -14.67, "lower_mark_eV": -14.9, "upper_mark_eV": -14.4}, "In 5s": {"electrons_per_atom": 1.8, "centre_eV": -4.96, "lower_mark_eV": -5.3, "upper_mark_eV": -3.0}, "In 5p": {"electrons_per_atom": 3.3, "centre_eV": -0.83, "lower_mark_eV": -2.8, "upper_mark_eV": -0.2}}, "states_at_the_fermi_level_per_eV_per_atom": 0.71, "mean_states_per_eV_per_atom_in_ranges_from_the_fermi_level": {"−1.5 to 0 eV": 0.98, "−0.3 to 0 eV": 1.02, "0 to 0.3 eV": 0.9, "0 to 1.5 eV": 1.66}, "shares_at_the_fermi_level_percent": {"Ba 5d": 56, "Sr 4d": 19, "In 5p": 10, "the rest": 15}, "states_at_the_fermi_level_per_eV_per_atom_of_its_element": {"Ba 5d": 0.66, "Sr 4d": 0.45, "In 5s": 0.029, "In 5p": 0.7}}, "structure": {"cell": {"a": 13.713, "b": 4.465, "c": 20.483, "beta": 110.33}, "sites": [["Ba", "2e", 0.0523, 0.25, 0.4245], ["Ba", "2e", 0.2665, 0.25, -0.0007], ["Ba", "2e", 0.4184, 0.25, 0.2851], ["Ba", "2e", 0.4604, 0.25, 0.8703], ["Ba", "2e", 0.6508, 0.25, 0.5151], ["Ba", "2e", 1.0539, 0.25, 0.0956], ["Sr", "2e", -0.141, 0.25, 0.7243], ["Sr", "2e", 0.2605, 0.25, 0.6468], ["Sr", "2e", 0.8433, 0.25, 0.2102], ["In", "2e", 0.7222, 0.25, 0.8556]], "relaxed_in": "r²SCAN", "starting_structure": "a calculated one from the Alexandria database"}, "ground_state": {"method": "r²SCAN", "program": "our DFT code", "energy_above_hull_meV_per_atom": 41, "magnetic_order": "antiferromagnetic"}, "notes_on_the_results": {"notes": ["Within 1.5 eV of the Fermi level the density of states, per eV and atom and averaged over about 0.1 eV, is highest (1.99) at +1.15 eV. Within 1.5 eV of the Fermi level it is lowest (0.65) at the lower end of that range.", "The remaining notes are on the crystal's structure and ground state.", "The crystal's relaxation moved far from the starting structure.", "DFT often gives a metal weak moments that the real one lacks, so this one's may not be real."]}, "run_times": {"this_property": ["Our DFT code, r²SCAN single point with density of states, with its SCF unconverged, 2 runs (40 atoms, 72 k-points, 180-point k-mesh for the density of states, spin-polarised): 29 to 35 min each on 32 vCPUs (Intel Xeon).", "Our DFT code, r²SCAN single point with density of states, 2 runs (40 atoms, 72 k-points, 180-point k-mesh for the density of states, spin-polarised): 92 min to 1.8 h each on 32 vCPUs (Intel Xeon).", "Together these used 140 vCPU-hours.", "Of these, the runs added for the analysis of the shells (methods run: r²SCAN) used 68 vCPU-hours.", "Of these, the runs added for the analysis of the Fermi level (methods run: r²SCAN) used 72 vCPU-hours.", "A calculation may also rest on runs that weren't added for it."]}}